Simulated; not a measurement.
{"formula": "Ir6Zn5Si", "space_group": "Immm", "property": "optical response and colour of a metal", "method": {"name": "r²SCAN", "program": "dft", "known_error": "In our tests on 21 metals, its reflectance near 633 nm missed the measured one by 4 percentage points in the median, but by 19 to 28 in copper, TiN and AuAl₂, and in an earlier test by 38 in VN."}, "notes": ["The spectrum is that of independent particles, without local fields or spin–orbit coupling. The free electrons' damping isn't calculated, but taken as 0.1 eV. The transitions between bands are smeared by 0.1 eV, and their lifetimes, which would smooth peaks and dips, are left out.", "A reflectance is a flat surface's at normal incidence, and the colour is that of its mirror reflection in daylight. They and ε are means over polarisations. The film is free-standing and has that mean ε, and the sunlight is AM1.5G. The sphere is far smaller than the wavelength, and a value for a range is a mean over photon energy. The dip is the lowest clear local minimum from 390 to 750 nm, and its place is only rough.", "The lowest plasmon is taken as the first energy at which ε₁ rises through zero with an ε₂ under 2, or under 5 if that zero is sharp. The strongest peak of energy loss can lie far higher. Over 8 eV ε₁ often grazes zero, so the plasmon can be many eV wide, and another zero could have counted. Its energy hasn't been tested against measurement."], "structure": {"cell": {"a": 4.216, "b": 6.017, "c": 12.659}, "sites": [["Ir", "4g", 0, 0.2649, 0], ["Ir", "8l", 0, 0.242, 0.3399], ["Zn", "2b", 0, 0.5, 0.5], ["Zn", "4i", 0, 0, 0.1658], ["Zn", "4j", 0.5, 0, 0.324], ["Si", "2c", 0.5, 0.5, 0]], "relaxed_in": "r²SCAN", "starting_structure": "a calculated one from the Alexandria database"}, "values": {"unscreened_plasma_energy_of_free_electrons_eV": 6.48, "least_unscreened_plasma_energy_over_polarisations_eV": 6.21, "polarisation_of_plasmon_and_onset": "none, as they are those of the mean ε", "lowest_plasmon_eV": 20.17, "interband_onset_eV": null, "reflectance_percent": {"450 nm": 46, "550 nm": 43, "633 nm": 40, "650 nm": 40}, "permittivity_at_633_nm": {"ε1": 1.8, "ε2": 11}, "dip_in_reflectance": {"wavelength_nm": 650, "reflectance_percent": 40}, "interband_ε2": {"0.5 eV": 54, "0.75 eV": 25, "1 eV": 12, "1.25 eV": 8.1, "1.5 eV": 6.8, "2 eV": 11, "3 eV": 13, "5 eV": 6.2}, "colour_CIELAB": {"L*": 71, "a*": -1, "b*": -3, "C*": 4}, "sunlight_absorbed_by_an_opaque_piece_percent": 38, "daylight_through_a_10_nm_film_percent": 34, "width_of_hyperbolic_range_eV": 0.0, "absorption_of_a_small_sphere_in_water_um2_per_um3": {"400 to 700 nm": 18, "700 to 1350 nm": 8.5}, "mean_interband_ε2_from_800_to_2500_nm": 18}, "ground_state": {"method": "r²SCAN", "program": "dft", "energy_above_hull_meV_per_atom": 4, "magnetic_order": "none"}, "notes_on_the_results": {"notes": ["The free electrons' plasma energy is 6.48 eV (6.7 along a, 6.5 along b and 6.2 along c). The mean ε₁ first rises through zero at 1.84 eV, but with an ε₂ of 9.1 that is too damped to count as a plasmon. The lowest zero that is sharp, or has little loss, is the plasmon at 20.17 eV.", "Up to 8 eV, the mean ε₂ of the transitions between bands has a local peak of 14 at 2.6 eV. It is already over 1 at 0.3 eV, the lowest energy that is looked at, so no onset is given. A clear window, in which it stays under 1 just above the plasmon, is looked for only where the plasmon lies under 5 eV.", "Between 0.5 and 5 eV, a small sphere of it in water absorbs with its most prominent peak at 1.71 eV, where its cross-section for each volume is 23 μm² per μm³ and ε is −3.7 + 8.0i for the polarisation that absorbs most. By 5 eV that cross-section has risen further, to 61. The sphere's plasmon needs ε₁ near −3.5 and a small ε₂.", "From 4.71 eV to 4.96 eV, ε₁ is negative for one polarisation and positive for another, and that is the widest of several such stretches. But to count as hyperbolic it has to be larger in size than ε₂ in both, and no such range is 0.05 eV wide. Within that stretch it comes nearest at 4.84 eV, where ε is 0.27 + 6.5i along a, 0.33 + 6.8i along b and −0.30 + 6.6i along c."]}, "run_times": {"this_property": ["r²SCAN single point with independent-particle optics (12 atoms, 432 k-points, 166 bands, k·p interpolation between the k-points): 3.8 min on 4 vCPUs (AMD EPYC)."]}}